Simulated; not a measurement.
{"formula": "Rb2Se3O7", "space_group": "P-1", "property": "relaxed structure and formation energy", "method": {"name": "r²SCAN", "program": "dft", "known_error": "On oxides and halides in our tests, it missed measured formation enthalpies by 0.07 eV per atom and volumes by 1% on average. Its competing phases and elements may have used any of our builds. Put on one zero, their energies agreed within 0.13 meV per atom in nine of ten, but about one magnetic run in fifty ended in another state."}, "notes": ["The hull is built from a list of measured and predicted phases of these elements, in the same method. Most of those were relaxed by a learned potential and then loosely by DFT, which in a few left the potential's cell as it was.", "A label such as Rb1 counts that element's sites, in the structure's order.", "The formation energy is relative to bcc Rb, trigonal Se and O₂ molecules.", "Our list of phases has no other structure of this formula, so none was compared.", "The gap in r²SCAN is typically 20 to 30% too narrow, by our tests."], "structure": {"cell": {"a": 6.564, "b": 6.989, "c": 11.144, "alpha": 76.95, "beta": 74.26, "gamma": 72.25}, "sites": [["Rb", "2i", 0.0484, 0.3423, 0.3364], ["Rb", "2i", 0.3009, 0.385, 0.9356], ["Se", "2i", 0.1145, 0.8581, 0.2088], ["Se", "2i", 0.3761, 0.9409, 0.8189], ["Se", "2i", 0.4593, 0.2549, 0.5592], ["O", "2i", 0.05, 0.7066, 0.1385], ["O", "2i", 0.1331, 0.9043, 0.7942], ["O", "2i", 0.1997, 0.2906, 0.5574], ["O", "2i", 0.2959, 0.9628, 0.1028], ["O", "2i", 0.4566, 0.4003, 0.6585], ["O", "2i", 0.4808, 0.0108, 0.3412], ["O", "2i", 0.4884, 0.296, 0.1501]], "relaxed_in": "r²SCAN", "before_relaxation": {"source": "a guess, made by putting other elements into another crystal's structure, and relaxing or resizing it with learned potentials", "space_group": "P-1", "cell": {"a": 6.74, "b": 7.097, "c": 11.004, "alpha": 77.05, "beta": 73.51, "gamma": 71.18}, "sites": [["Rb", "2i", 0.0588, 0.3386, 0.3352], ["Rb", "2i", 0.2996, 0.4031, 0.9343], ["Se", "2i", 0.1104, 0.8503, 0.2054], ["Se", "2i", 0.3762, 0.9489, 0.8224], ["Se", "2i", 0.4643, 0.2568, 0.5586], ["O", "2i", 0.0538, 0.6964, 0.135], ["O", "2i", 0.1382, 0.9153, 0.7983], ["O", "2i", 0.2115, 0.2981, 0.5531], ["O", "2i", 0.2891, 0.9512, 0.0981], ["O", "2i", 0.4555, 0.3979, 0.6625], ["O", "2i", 0.4835, 0.0063, 0.3408], ["O", "2i", 0.4876, 0.2863, 0.1488]]}}, "values": {"formation_energy_eV_per_atom": -1.182, "energy_above_hull_meV_per_atom": 0, "cohesive_energy_eV_per_atom": 3.6, "band_gap_eV": 4.19, "gap_is_direct": false, "least_direct_gap_eV": 4.26, "density_g_per_cm3": 3.73, "volume_Å3_per_atom": 19.29, "magnetic_order": "none", "dimensions_of_bonding": 3, "is_polar": false, "nearest_neighbours_Å": {"Se–O": 1.63, "Rb–O": 2.81}, "neighbours": {"Rb1": "7 O at 2.81 to 3.25 Å [1 more O at 3.83 Å]", "Rb2": "8 O at 2.83 to 3.58 Å and 1 Se at 3.48 Å [2 more Se at 3.76 to 3.82 Å]", "Se1 and Se3": "3 O (2 at 1.65 to 1.66 and 1 at 1.92 to 1.94 Å, the nearest two 105 to 107° apart)", "Se2": "3 O (1 at 1.63 and 2 at 1.79 Å) and 1 Rb at 3.48 Å", "O1 and O7": "1 Se at 1.63 to 1.66 Å and 3 Rb at 2.83 to 3.30 Å", "O2": "2 Se at 1.79 and 1.94 Å (116° apart) and 2 Rb at 3.13 and 3.58 Å", "O3, O4 and O5": "1 Se at 1.65 to 1.66 Å and 2 Rb at 2.81 to 3.25 Å", "O6": "2 Se at 1.79 and 1.92 Å (122° apart) and 1 Rb at 3.07 Å"}, "shortest_distances_of_other_pairs_Å": {"Rb–Rb": 3.79}, "lowest_mixture_of_other_formulas": [{"formula": "Rb2Se2O5", "space_group": "P1", "share_of_atoms": 0.75, "formation_energy_eV_per_atom": -1.337, "structure_is_from": "Alexandria"}, {"formula": "SeO2", "space_group": "P4_2/mbc", "share_of_atoms": 0.25, "formation_energy_eV_per_atom": -0.705, "structure_is_from": "the Materials Project"}], "energy_above_that_mixture_meV_per_atom": -3}, "notes_on_the_results": {"notes": ["DFT reaches this structure both by itself and after a learned potential has taken the relaxation's first steps. No distortion of lower symmetry was looked for, except any that an order of spins or orbitals brings, so the crystal may be unstable against one.", "Through their 3 O, Se1 and Se3 each share a corner with 1 Se (Se–O–Se 116 to 122°). Through its 3 O, Se2 shares corners with 2 Se (Se–O–Se 116 to 122°). That count leaves out Rb.", "No moments survive from a start with parallel spins.", "The band gap is indirect, from the zone-boundary point k = (0, 0, 0.5) to a point near k = (−0.15, 0.49, 0.32). The least direct gap lies at a point near k = (0.14, 0.48, −0.22). Here k is in the reciprocal axes of the conventional cell."]}, "run_times": {"relaxation_and_ground_state": ["The learned potential PET-MAD, first guess at the structure, which DFT may not use (24 atoms): 16 s on 4 vCPUs (Intel Xeon).", "r²SCAN single point, 3 runs (24 atoms): from 15 s (24 k-points, spin-polarised) to 24 s (90 k-points) on 16 vCPUs (Intel Xeon), summing to 61 s.", "r²SCAN relaxation, 2 runs (24 atoms): 27 s (24 k-points, 11 steps) and 32 s (18 k-points, 9 steps) on 16 vCPUs (Intel Xeon).", "r²SCAN single point with band energies, 3 runs (24 atoms, 24 k-points): from 16 s (bands at 30 k-points) to 35 s (bands at 114 k-points) on 16 vCPUs (Intel Xeon), summing to 71 s.", "Together these used 52 vCPU-minutes."]}}